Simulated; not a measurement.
{"defect": "a vacancy of O", "passivant": "H", "place": "0.4 Å into the amorphous HfSiO₄ from interface 1, the upper (001) face of Si under HfSiO₄", "stack": "HfSiO₄ on Si(001)", "series": ["the passivants of one O vacancy (at O110, a vacancy of O) in a stack of HfSiO₄ on Si(001), by the passivant"], "model": "The clean cell has 234 atoms and is 10.9 × 10.9 Å in the plane. It repeats 17 Å of Si and 16 Å of amorphous HfSiO₄, with no vacuum. The cell is a periodic stack of 17 Å of Si(001), at its own r²SCAN lattice in the plane, and 16 Å of amorphous HfSiO₄, of about 5.5 g/cm³. The channel's two faces have 24 Si–O and 4 Si–H bonds, and 2 Si–Si between their own atoms. The film has just enough oxygen to close every shell. The learned potentials NEP89 and PET-MAD melted the film and cooled it over about 160 ps, with restraints that kept the faces' chosen bonds, the layers and a small dipole, and kept it from crystallising. It was chosen from several such quenches for a clean gap and a weak field in the channel, in r²SCAN. r²SCAN made and undid 24 defects in it, to let it settle, and relaxed its atoms and its period. A real interface has many local structures, and this is only one model.", "method": "Plane-wave PAW DFT in our DFT code, with waves that fade out about a cutoff of 510 eV and end at 561, the one k-point (¼, ¼, ¼) and 0.01 eV of Gaussian smearing. The meta-GGA r²SCAN and the screened hybrid HSE06 each relaxed all the atoms, at a fixed lattice. The learned potential PET-MAD, which knows no charge, relaxed 42 starts of the bare defect and 46 with the passivant, and proposed their forms. Rough neutral single points, and then the relaxed states' orbitals, suggested which charges could be stable with the Fermi level between about -1.6 and 2.7 eV on HSE06's scale below. No charge past ±4 was tried, nor past ±2 in a cell that differs from the clean one only by an O atom or an added H. r²SCAN relaxed the likeliest forms, and any that were built by rule, with the charge +2, +1 or 0 when bare and +3, +1, 0 or −1 with the passivant. In each charge that the bare defect or the passivated one held, it also relaxed any new form among the lowest two that another learned potential found from those forms and 32 or more distortions. For the bare and the passivated defect that search had two rounds, whose starts and forms are counted together, repeats included. The second had more and other distortions, and handed up to twice as many forms to r²SCAN. HSE06 relaxed the lowest of them, and further starts. Each charge's lowest state was then solved again with a free spin and a search for lower electronic states. A charge counts only if it stays at the defect, and its periodic images are removed by this study's own solution of Komsa and Pasquarello's model for layered dielectrics. The single points are only of the charges that HSE06 holds. So small a cell can't show a shallow level. A layer's band edges are calculated apart, in the same functional on a k-mesh, and lined up by the potential at its inner atoms. They are the bulk material's, and lack a thin layer's confinement, though a monolayer's are those of the lone sheet. A crystal's have r²SCAN's shift from spin–orbit coupling, which nothing else has, and a glass's lie in the tails of its bands. No energy has vibrations or temperature.", "known_errors": "Against 10 measured activation energies of H₂'s reaction with dangling bonds and of the H's loss, with zero-point terms, HSE06 was 0.35 eV off on average (16% of their size). That missed our marks, but beat predicting no change between like cases. The others' mean misses were: HISS 0.36 eV (17%), r²SCAN 0.39 eV (18%). At the Si and Ge of a channel, its barriers counted from H₂ in the gas were on average 0.33 eV too low (21%), and its energies to free an H atom 0.48 eV too high (18%). Some of the measured barriers count from H₂ dissolved in the oxide, which could move that first error by 0.1 eV (6%) either way. Those are all in Si, SiGe, SiC or SiO₂, and no other material's, passivant's or step's energy was checked. r²SCAN's anharmonic X–H stretches were on average 2.6% from 12 measured ones, some of them on free surfaces. That failed our check, as it did no better between like cases than predicting no change. Against 10 measured levels of dangling bonds at Si and SiC under SiO₂, HSE06 was 0.58 eV off on average (28% of the gap). That failed our check, as it did no better between like cases than predicting no change. On Si its +1/0 levels were on average 0.31 eV too low (28%), and its 0/−1 levels 0.13 eV too high (12%). On SiC those of a C adatom over a second-layer C, which may not be the measured centre, were 2.01 eV too high (62%). Against 46 measured levels of main-group defects in bulk crystals, placed in the middle of such stacks' channels, HSE06 gave a value for 43, and was 0.13 eV off on average (7% of the gap). That missed our marks, but beat predicting no change between like cases. Against 24 measured levels of transition metals placed likewise, HSE06 was 0.18 eV off on average (13% of the gap). That passed our check. Against 9 measured levels in insulators, which are less surely assigned, HSE06 gave a value for 7, and was 0.54 eV off on average (8% of the insulator's calculated gap), mostly too low. That missed our marks, but beat predicting no change between like cases. Against 36 measured valence offsets at insulators, HSE06 was 0.73 eV off on average (36% of their size), mostly too low. That missed our marks, but beat predicting no change between like cases. HSE06's isotropic hyperfine couplings were a median of 22% from 9 measured ones. That missed our marks, but beat predicting no change between like cases. A 4×4 k-mesh moved r²SCAN's formation energies of seven defects by up to 0.03 eV (about 1%) in a stack on Si that is 12 Å wide, and a Si vacancy's by 0.18 eV (about 5%) in one of 11 Å. The search for forms had one round unless the method says two, and it can miss a lower one, above all in a glass. After one round, a harder search put some charge over 0.1 eV lower in r²SCAN in 18 of 70 random defects, by 0.55 eV on average (19% of those formation energies) and up to 1.3. After two, a third round did so in 8 of 50 others, by 0.47 eV on average (23% of those formation energies) and up to 1.0. A state with fewer than two unpaired electrons had our DFT code's light search for lower electronic states, and its standard one lowered none of 180 such states. In 139 defects, VASP's r²SCAN levels on the same structures differed by 0.02 eV on average (0.8% of the first layer's HSE06 gap). In 73 cases drawn at random, a wider search from another seed found a passivated form over 0.1 eV lower in r²SCAN for 21, by up to 3.44 eV (74% of its binding energy). In 69 cases, VASP's r²SCAN binding energy on the same structures differed by 0.03 eV on average (0.5%).", "notes": ["The lone interstitial: In HSE06's charge +1 it brings the new bonds Hf144–O174, Hf152–O212 and O164–H235. In HSE06's charge −1 it brings the new bond Si129–H235.", "Bare: No vacancy was annealed. An ionic glass can close up around an ionised one, so charge +2 may reach lower forms, which would raise its levels. In two bulk cells of amorphous IGZO, anneals gained 0.5 to 0.9 eV, though much of that may have been the glass's own ageing.", "Bare: The defect may have further levels in its own layer's wider gap, since a charge whose orbital lies in the bands of Si can't be kept on it here.", "Bare: At a level outside the gap of Si, one of the two charges would in time give its carrier to those bands. It stays at the defect here, since this thin cell's gap is wider or its own atoms hold it.", "With the passivant: None of the other charges that were tried gave HSE06 a deep level in that range. This cell can't show a shallow level.", "With the passivant: The defect may have further levels in its own layer's wider gap, since a charge whose orbital lies in the bands of Si can't be kept on it here."], "conventions": "Edges, levels and orbitals count from each functional's own valence edge of Si, where that layer comes nearest to the bare defect, though a lone interstitial inside that layer counts from the edge at its own place. A built-in field makes that edge vary with depth, which moves any energy that changes the charge. A binding energy is what it takes to remove the passivant, and a reaction energy is negative where passivation gives energy off. An energy at an edge or at mid-gap has the Fermi level there in Si, and each defect in its lowest held charge. Atoms keep their numbers in the clean stack, added ones follow those, and z runs across the layers. Each near atom is at its periodic image nearest the defect, so a bond may cross the cell's edge. An IAO charge is an atom's charge in our DFT code's intrinsic atomic orbitals.", "band_edges_eV": {"HSE06": {"Si": {"valence": 0.0, "conduction": 1.13}, "amorphous HfSiO₄": {"valence": -2.77, "conduction": 3.13}}, "HISS": {"Si": {"valence": 0.0, "conduction": 1.41}, "amorphous HfSiO₄": {"valence": -3.17, "conduction": 3.57}}, "TASK": {"Si": {"valence": 0.0, "conduction": 1.0}, "amorphous HfSiO₄": {"valence": -2.51, "conduction": 3.2}}, "r²SCAN": {"Si": {"valence": 0.0, "conduction": 0.76}, "amorphous HfSiO₄": {"valence": -2.22, "conduction": 2.53}}, "G₀W₀ from HSE06, in the bulk crystal, on HSE06's scale, with no like correction to the defect's levels": {"known_error": "G₀W₀'s edges aren't shown to be better than the hybrids'. It has no vertex terms or vibrations, its gap of Si is 1.41 eV, or 26% over the 1.12 measured at room temperature, and a start from r²SCAN made seven crystals' gaps 6 to 15% narrower.", "Si": {"valence": -0.55, "conduction": 0.86}}}, "binding_energy_eV": {"against a free H atom": {"with both in charge +1": {"HSE06": 3.18, "HISS": 3.27}, "at the valence edge": {"HSE06": 3.14, "HISS": 3.17, "r²SCAN": 2.96}, "at mid-gap": {"HSE06": 2.58, "HISS": 2.72, "r²SCAN": 2.58}, "at the conduction edge": {"HSE06": 2.02, "HISS": 2.01, "r²SCAN": 2.2}}, "against interstitial H, as found at one place 7.6 Å into the amorphous HfSiO₄": {"at the valence edge, where HSE06 gives that the charge +1": {"HSE06": 1.05, "r²SCAN": 1.08}, "at mid-gap, where HSE06 gives that the charge +1": {"HSE06": 1.05, "r²SCAN": 0.91}, "at the conduction edge, where HSE06 gives that the charge −1": {"HSE06": 0.04, "r²SCAN": 0.15}}}, "reaction_energy_at_mid-gap_eV": {"exchanging atoms with H₂ molecules": {"HSE06": -0.32, "HISS": -0.46, "r²SCAN": -0.25}}, "effect on the gap of Si": {"bare, it is neutral across the gap; with the passivant, it has the charge +1 across the gap, as a fixed charge or an ionised donor": ["HSE06", "r²SCAN"], "bare, it has a deep level in the gap; with the passivant, it has the charge +1 across the gap, as a fixed charge or an ionised donor": ["HISS"]}, "lowest_held_charges_as_the_Fermi_level_rises_through_that_gap": {"bare": {"HSE06": ["0"], "HISS": ["+2", "+1", "0"], "TASK": ["0"], "r²SCAN": ["0"]}, "passivated": {"HSE06": ["+1"], "HISS": ["+1"], "r²SCAN": ["+1"]}}, "charge_transition_levels_eV": {"bare": {"+2/+1, which are never the lowest together in HSE06": {"HSE06": -0.03, "HISS": 0.1, "TASK": -0.41}, "+2/0": {"HSE06": -0.04, "HISS": 0.13, "TASK": -0.4, "r²SCAN": -0.31}, "+1/0, which are never the lowest together in HSE06": {"HSE06": -0.04, "HISS": 0.15, "TASK": -0.4}}, "passivated": "No deep level was found."}, "agreement_of_the_functionals": {"spread_of_the_binding_energy_at_mid-gap": "0.14 eV, or 5% of HSE06's binding energy", "all_give_the_reaction_with_the_elements_one_sign": true, "all_give_one_effect_on_the_gap": false}, "bare_at_mid-gap_in_HSE06": [{"charge": "0", "net_spin_moment_mu_B": 0, "atoms": [{"atom": "Si99", "bonds_angstrom": {"O106": 1.671, "Si89": 2.358, "Si96": 2.365, "Hf178": 2.792}, "bond_angles_degrees": [101.0, 102.2, 105.8, 108.1, 115.6, 122.4], "iao_charge": 0.31, "iao_charge_in_the_clean_stack": 1.07}, {"atom": "Hf178", "bonds_angstrom": {"O203": 1.926, "O111": 1.942, "O170": 2.138, "O171": 2.188, "O192": 2.765, "Si99": 2.792}, "iao_charge": 1.48, "iao_charge_in_the_clean_stack": 1.65}, {"atom": "O111", "bonds_angstrom": {"Si100": 1.616, "Hf178": 1.942}, "bond_angles_degrees": [178.4], "iao_charge": -0.81, "iao_charge_in_the_clean_stack": -0.84}, {"atom": "Hf196", "bonds_angstrom": {"O192": 1.93, "O209": 1.951, "O147": 2.075, "O220": 2.126, "O133": 2.216, "O105": 2.516}, "iao_charge": 1.65, "iao_charge_in_the_clean_stack": 1.66}], "distances_across_the_defect_angstrom": {"Si99–Hf178": 2.79}, "new_bonds_angstrom": {"Si99–Hf178": 2.79}, "broken_bonds_angstrom": {"O111–Hf196": 3.31}, "largest_move_of_a_host_atom_angstrom": {"within 5 Å": 0.78, "beyond": 0.3}, "included_correction_for_periodic_images_eV": -0.03}], "passivated_in_HSE06": [{"charge": "+1", "net_spin_moment_mu_B": 0, "atoms": [{"atom": "H235", "bonds_angstrom": {"Si99": 1.54, "Hf178": 2.059}, "bond_angles_degrees": [150.1], "iao_charge": -0.2}, {"atom": "O111", "bonds_angstrom": {"Si100": 1.625, "Hf178": 1.931}, "bond_angles_degrees": [169.9], "iao_charge": -0.81, "iao_charge_in_the_clean_stack": -0.84}, {"atom": "Hf196", "bonds_angstrom": {"O209": 1.944, "O192": 2.005, "O147": 2.03, "O220": 2.107, "O133": 2.21, "O105": 2.584}, "iao_charge": 1.67, "iao_charge_in_the_clean_stack": 1.66}], "new_bonds_angstrom": {"Si99–H235": 1.54, "Hf178–H235": 2.06}, "broken_bonds_angstrom": {"O111–Hf196": 3.41}, "largest_move_of_a_host_atom_angstrom": {"within 5 Å": 0.81, "beyond": 0.3}, "included_correction_for_periodic_images_eV": 0.0, "near_atoms_angstrom": {"H235": [0.0, 0.0, 0.0], "Si99": [-0.78, -0.51, -1.22], "Hf178": [0.32, 1.44, 1.44], "O111": [1.4, 2.03, -0.05], "O171": [-1.32, 0.16, 2.1], "O106": [-1.82, -1.58, -0.58], "O203": [1.67, 0.54, 2.45], "Si89": [0.83, -1.68, -2.4], "Si96": [-2.01, 1.14, -2.3], "O227": [-0.34, -2.44, 2.31], "Si162": [-1.4, -1.32, 2.87], "O109": [2.12, -2.76, 0.54], "O170": [-1.17, 2.84, 1.94], "Si100": [2.39, 2.74, -1.12], "Si98": [1.76, -3.3, -0.95], "O115": [-3.52, 1.85, 0.71], "Si102": [-2.83, -2.82, -1.03], "O192": [1.12, 3.47, 2.25], "O209": [3.79, 2.03, 1.98], "O105": [3.39, 3.85, -0.25], "Hf196": [3.1, 3.81, 2.32], "O220": [2.94, -5.03, 1.86], "O147": [2.92, 4.1, 4.32], "O133": [4.98, 4.89, 2.73]}}], "hydrogen's_vibrations_in_r²SCAN": {"charge": "+1", "harmonic_modes_of_its_H_with_all_other_atoms_held_per_cm": [734, 795, 2007], "their_zero_point_energy_eV": {"H": 0.219, "D": 0.155}}, "higher_forms_with_the_passivant": {"charge +1": {"r²SCAN": [{"eV_higher": 0.24, "net_spin_moment_mu_B": 0, "new_bonds_angstrom": {"Si93–O106": 1.66, "Si99–Si102": 2.44, "Si99–H235": 1.54, "Hf178–H235": 2.19}, "broken_bonds_angstrom": {"Si93–Si102": 2.99, "Si99–O106": 3.37, "O111–Hf196": 3.51}}, {"eV_higher": 1.04, "net_spin_moment_mu_B": 0, "new_bonds_angstrom": {"Si96–H235": 1.59, "Si99–Hf178": 2.82, "Si99–H235": 1.65}, "broken_bonds_angstrom": {"Si96–Si99": 3.05, "O111–Hf196": 3.41}}, {"eV_higher": 1.1, "net_spin_moment_mu_B": 0, "new_bonds_angstrom": {"Si89–H235": 1.6, "Si99–Hf178": 2.8, "Si99–H235": 1.62}, "broken_bonds_angstrom": {"Si89–Si99": 3.02, "O111–Hf196": 3.36}}, {"eV_higher": 1.13, "net_spin_moment_mu_B": 0, "new_bonds_angstrom": {"Si99–Hf178": 2.8, "O106–H235": 0.98}, "broken_bonds_angstrom": {"O111–Hf196": 3.31}}, {"eV_higher": 1.29, "net_spin_moment_mu_B": 0, "new_bonds_angstrom": {"Si99–Hf178": 2.74, "O203–H235": 0.99}, "broken_bonds_angstrom": {"O111–Hf196": 3.27}}, {"eV_higher": 1.39, "net_spin_moment_mu_B": 0, "new_bonds_angstrom": {"Si99–Hf178": 2.75, "O111–H235": 1.01, "O174–Hf196": 2.29}, "broken_bonds_angstrom": {"O105–Hf196": 3.03, "O111–Hf196": 3.45, "Hf178–O192": 2.94}}]}}, "charges_tried_and_not_held_with_the_passivant": {"HSE06": {"0": "an electron lay in the stack's own empty states, wholly or in part"}, "r²SCAN": {"+3": "a hole lay in the stack's own filled states, wholly or in part", "0": "an electron lay in the stack's own empty states, wholly or in part", "−1": "an electron lay in the stack's own empty states, wholly or in part"}}, "run_times": ["r²SCAN relaxation in our DFT code, 35 runs (233 to 235 atoms): 92 to 997 s each on 16 vCPUs (AMD EPYC, AMD EPYC 9755, Intel Xeon).", "search of the defect's forms with the learned potential PET-MAD, 6 runs (233 to 235 atoms): 205 to 486 s each on 16 vCPUs (AMD EPYC, Intel Xeon).", "r²SCAN single point with a search for lower states in our DFT code, 5 runs (233 to 235 atoms): 191 to 1,319 s each on 16 vCPUs (AMD EPYC, Intel Xeon).", "r²SCAN rough single points on the proposed forms in our DFT code, 12 runs (233 to 235 atoms): 64 to 270 s each on 16 vCPUs (AMD EPYC, AMD EPYC 9755, Intel Xeon, Intel Xeon 6975P-C).", "relaxations with a learned potential, and not DFT, 10 runs (233 to 235 atoms): 3 to 20 s each on one shared H100.", "HSE06 relaxation in our DFT code, 6 runs (233 to 235 atoms): 419 to 695 s each on 16 vCPUs (AMD EPYC).", "HSE06 single point with a search for lower states in our DFT code (234 atoms): 46 s on one H200.", "HSE06 relaxation in our DFT code, 6 runs (233 to 234 atoms): 18 to 58 s each on one H100.", "HSE06 single point with a search for lower states in our DFT code, 4 runs (233 to 234 atoms): 48 to 51 s each on one H100.", "HISS single point with a search for lower states in our DFT code, 2 runs (233 atoms): 65 to 69 s each on one H200.", "HISS single point with a search for lower states in our DFT code, 3 runs (233 to 234 atoms): 67 to 94 s each on one H100.", "TASK single point with a search for lower states in our DFT code, 4 runs (233 to 234 atoms): 209 to 313 s each on 16 vCPUs (AMD EPYC).", "r²SCAN relaxation in our DFT code, 26 runs (234 atoms): 12 to 32 s each on one H100.", "r²SCAN single point with a search for lower states in our DFT code (234 atoms): 15 s on one H100.", "r²SCAN displacements of hydrogen in our DFT code (234 atoms): 267 s on 16 vCPUs (Intel Xeon 6975P-C).", "HSE06 single point with a search for lower states in our DFT code, 2 runs (235 atoms): 1,807 to 3,003 s each on 32 vCPUs (AMD EPYC, Intel Xeon)."]}